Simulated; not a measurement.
{"formula": "Zr3Ni20B6", "space_group": "Fm-3m", "property": "relaxed structure and formation energy", "method": {"name": "r²SCAN", "program": "dft", "known_error": "On alloys and other crystals with few anions or none in our tests, it missed measured formation enthalpies by 0.05 eV per atom and volumes by 1.5% on average. Its competing phases and elements may have used one too. Put on one zero, their energies agreed within 0.13 meV per atom in nine of ten, but about one magnetic run in fifty ended in another state."}, "notes": ["A learned potential took the relaxation's first steps, and DFT finished it. No distortion of lower symmetry was looked for, except any that an order of spins or orbitals brings, so the crystal may be unstable against one.", "The hull is built from a list of measured and predicted phases of these elements, in the same method. Most of those were relaxed by a learned potential and then loosely by DFT, which in a few left the potential's cell as it was.", "In our tests the cohesive energies of 22 transition metals missed by 0.4 eV per atom on average, and a compound carries its elements' errors in proportion.", "The states at the Fermi level are averaged over about 0.1 eV.", "A label such as Zr1 counts that element's sites, in the structure's order.", "Our list of phases has no other structure of this formula, so none was compared."], "values": {"formation_energy_eV_per_atom": -0.426, "energy_above_hull_meV_per_atom": 0, "cohesive_energy_eV_per_atom": 5.5, "band_gap_eV": 0.0, "states_at_fermi_level_per_eV_per_atom": 0.65, "unenhanced_sommerfeld_coefficient_mJ_per_K2_per_mol_of_atoms": 1.54, "density_g_per_cm3": 8.44, "volume_Å3_per_atom": 10.26, "magnetic_order": "none", "dimensions_of_bonding": 3, "is_polar": false, "nearest_neighbours_Å": {"Ni–B": 2.08, "Zr–Ni": 2.5}, "neighbours": {"Zr1": "12 Ni at 2.59 Å and 6 B at 2.83 Å", "Zr2": "16 Ni (4 at 2.50 and 12 at 2.89 Å)", "Ni1": "3 B at 2.12 Å, 9 Ni (3 at 2.41 and 6 at 2.64 Å) and 1 Zr at 2.50 Å", "Ni2": "2 B at 2.08 Å (147° apart), 9 Ni (1 at 2.32, 4 at 2.59 and 4 at 2.64 Å) and 3 Zr (1 at 2.59 and 2 at 2.89 Å)", "B": "8 Ni (4 at 2.08 and 4 at 2.12 Å) and 1 Zr at 2.83 Å"}, "lowest_mixture_of_other_formulas": [{"formula": "Zr2Ni21B6", "space_group": "Fm-3m", "share_of_atoms": 0.833, "formation_energy_eV_per_atom": -0.364, "structure_is_from": "the Materials Project"}, {"formula": "ZrNi3", "space_group": "P6_3/mmc", "share_of_atoms": 0.115, "formation_energy_eV_per_atom": -0.441, "structure_is_from": "the Materials Project"}, {"formula": "ZrB2", "space_group": "P6/mmm", "share_of_atoms": 0.052, "formation_energy_eV_per_atom": -1.063, "structure_is_from": "the Materials Project"}], "energy_above_that_mixture_meV_per_atom": -16}, "structure": {"cell": {"a": 10.599}, "sites": [["Zr", "4a", 0, 0, 0], ["Zr", "8c", 0.25, 0.25, 0.25], ["Ni", "32f", 0.3863, 0.3863, 0.3863], ["Ni", "48h", 0, 0.1725, 0.1725], ["B", "24e", 0.2669, 0, 0]], "relaxed_in": "r²SCAN", "before_relaxation": {"source": "a calculated one from the Materials Project", "space_group": "Fm-3m", "cell": {"a": 10.689}, "sites": [["Zr", "4a", 0, 0, 0], ["Zr", "8c", 0.25, 0.25, 0.25], ["Ni", "32f", 0.3864, 0.3864, 0.3864], ["Ni", "48h", 0, 0.1723, 0.1723], ["B", "24e", 0.268, 0, 0]]}}, "notes_on_the_results": {"notes": ["The formation energy is relative to ω-Zr (lower in r²SCAN than its usual form), ferromagnetic fcc Ni and α-rhombohedral B.", "The relaxed crystal is itself among the listed phases, one from the Materials Project, and the Materials Project or the COD lists a sample in its space group.", "No lower state came from starting with parallel or opposed spins. The first, coarse run had moments, which died in the relaxation."]}, "run_times": {"relaxation_and_ground_state": ["The learned potential PET-OMat, first guess at the structure, which DFT may not use (29 atoms): 7 s on 4 vCPUs (Intel Xeon).", "r²SCAN single point, 6 runs (29 atoms): from 14 s (128 k-points, light settings) to 29 s (5×5×5 k-mesh, spin-polarised, light settings) on 4 vCPUs (AMD EPYC), summing to 2.2 min.", "r²SCAN single point, 7 runs: from 11 s (29 atoms, 7×7×7 k-mesh) to 80 s (29 atoms, 5×5×5 k-mesh, spin-polarised, light settings) on 16 vCPUs (AMD EPYC), summing to 5.3 min.", "r²SCAN relaxation, 2 runs (29 atoms, 5×5×5 k-mesh, spin-polarised, 5 steps): 18 to 26 s each on 16 vCPUs (AMD EPYC).", "r²SCAN single point with band energies (29 atoms, 6×6×6 k-mesh, bands at 47 k-points): 15 s on 16 vCPUs (AMD EPYC).", "Together these used 1.8 vCPU-hours."]}}